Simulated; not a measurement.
{"formula": "CaMg2As2", "space_group": "P-3m1", "property": "point defect", "of": {"defect": "Se on As's site"}, "method": {"name": "HSE06 supercell at one k-point, with the atoms held where r²SCAN left them after a search in PBEsol, and corrected for its size", "program": "VASP 6.6.1, with our DFT code for the band gap and the permittivities, and pydefect 0.10.1 for the correction"}, "notes": ["Charges from +1 to −1 were calculated, in a supercell of 50 atoms whose images lie 10.4 Å apart. There, at one mean-value k-point, away from Γ, VASP relaxed ten defect structures with PBEsol, and then, with r²SCAN, the best at each charge that the defect held. A relaxation stops, often at its first step in the second functional, once it is predicted to gain under 4 meV more in the first or 8 meV in the second, and that gain is counted. One that runs out of steps may have up to 50 meV left. The size correction (after Kumagai and Oba) uses a static permittivity of 13.2 to 15.6 by axis.", "Only the nearest neighbours are listed, so longer bonds may be left out.", "A shallow level's depth isn't the hybrid's own, since the model takes its mass and permittivity from the study in r²SCAN.", "The remaining notes are on the crystal's structure and ground state.", "The gap in r²SCAN is typically 20 to 30% too narrow, by our tests."], "caution": "Some of these results are doubtful; see the notes after them.", "values": {"host_band_gap_eV": 1.91, "stable_charges": [1, 0], "transition_levels": [{"charges": "+1/0", "above_valence_band_eV": 1.88, "below_conduction_band_eV": 0.03, "kind": "shallow donor"}]}, "structure": {"cell": {"a": 4.347, "c": 7.117}, "sites": [["Ca", "1a", 0, 0, 0], ["Mg", "2d", "1/3", "2/3", 0.3662], ["As", "2d", "1/3", "2/3", 0.7492]], "relaxed_in": "r²SCAN", "starting_structure": "a measured one from the Crystallography Open Database"}, "ground_state": {"method": "r²SCAN", "program": "our DFT code", "energy_above_hull_meV_per_atom": 0, "magnetic_order": "none"}, "notes_on_the_results": {"notes": ["VASP then ran HSE06 on two of the defect's structures and on the perfect cell, with the atoms held. Those are the states that were stable in r²SCAN or might become so, and the hybrid hasn't tested any other charge. The valence-band top is the perfect cell's highest level, moved by r²SCAN's step from its k-point to the true top, and the gap of 1.9 eV is HSE06's by our DFT code.", "As the Fermi level rises through the gap, the defect's charge goes from +1 to 0. (+1/0) is shallow: no deeper state of its electron was found, and a hydrogen-like model with a calculated band mass of 0.39 free-electron masses binds it by roughly 0.028 eV. No negative state was found to be stable in the gap.", "Counting from the valence-band top, the study from r²SCAN's energies, in the same gap, has (+1/0) shallow, about 0.028 eV from the conduction-band bottom by a hydrogen-like model.", "At a charge of +1, it has 4 Mg at 2.70 to 2.76 Å and 3 Ca at 3.20 Å, where As had 4 Mg at 2.64 to 2.73 Å and 3 Ca at 3.08 Å.", "In HSE06 some of the charge is in a band at a charge of 0, so that state is left out.", "At a charge of −1 the extra electrons spread widely from each of the search's usual starting structures that settled in PBEsol, whose conduction band lies too low. So four distorted starting structures were relaxed again at a k-point where that band lies 0.43 eV higher. None gave a settled structure with those electrons localised in the gap. A DX centre isn't ruled out.", "These further numbers aren't settled. A state at a charge of 0 isn't counted, since some of the charge is in a band. If it is counted, then by HSE06's own states, at +1 and 0, (+1/0) lies 0.18 eV below the conduction-band bottom. The energy of so spread an electron depends on the cell. At its one k-point, the perfect crystal's lowest empty level lies 0.11 eV above the conduction-band bottom, and the electron gains up to 0.11 eV by exchange with itself."], "on_the_method": {"known_error": "Twenty donors' levels were 0.13 eV from measured ones on average, but the eight deeper than 0.1 eV were 0.3 off and the worst 1.2."}}, "run_times": {"this_property": ["Our DFT code, r²SCAN single point (5 atoms, 108 k-points): 4 s on 4 vCPUs (AMD EPYC).", "Our DFT code, HSE06 single point with band energies (5 atoms, 108 k-points, bands at 2 k-points): 23 s on 16 vCPUs (AMD EPYC).", "Our DFT code, r²SCAN single point with band energies (5 atoms, 196 k-points, bands at 4 k-points): 5 s on 4 vCPUs (AMD EPYC).", "Our DFT code, r²SCAN DFPT Γ-point phonons, permittivity and Born charges with their ground state (5 atoms, 144 k-points, 405-point k-mesh for the density and further k-points of its own for the field's response): 19 s on 16 vCPUs (AMD EPYC).", "pydefect, finite-size charge corrections, 10 runs: 2 s each on 4 vCPUs (AMD EPYC), summing to 20 s.", "Its runs, timed or not, include those on the perfect crystal, and the semilocal search for the defect's structures."]}}